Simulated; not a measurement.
{"material": "amorphous SiO₂/largely crystalline HfO₂ with an oxide layer of 50% Dy and 50% Ge", "family": "dipole layers between amorphous silica and largely crystalline hafnia", "design": {"dopant": "Ge", "codopant": "Dy", "share": 50}, "added_cations_1e14_per_cm2": {"Dy": 3.63, "Ge": 3.63}, "method": "Learned potentials made this structure. NEP89 quenched the two films, and PET-MAD relaxed them, and then, with every mass set to 25 u, melted the middle of the stack at 5000 K, held it at 3200 K for 4.5 ps, cooled it to 1400 K in 9 ps and then to 100 K, and relaxed it. r²SCAN in our DFT code at 500 eV (PAW, Γ point, dipole correction) then relaxed it for up to 12 steps, towards 0.12 eV/Å. Atoms tagged 0 stayed where the potentials put them, and those tagged 2 moved as one body. The undoped stacks' and crystalline oxides' values were calculated beforehand in our DFT code, with the same PAW files. A threshold shift is the vacuum step of a blank, which is the same stack with a layer of HfO₂, less this stack's. The learned potential is poor for open 4f shells, so it melted Y in place of Dy, and only the DFT relaxation tells the two apart. There Dy is trivalent, with its 4f electrons held in the core, so their levels are left out of the gap.", "check_against_measurements": "This method missed its check: for six elements, differences between mean shifts were 0.32 V off, where 0.25 was allowed and predicting no change gives 0.44. That supports a large change's direction, and not its size. The other quantities are unchecked. Measured with Dy alone, in other stacks: about −0.25 V from a 1 nm cap, of which an unknown share reached the interface (Van Elshocht et al., Journal of Vacuum Science and Technology B 27, 209, 2009). No measured shift was compared for Ge.", "limits": "There is no silicon channel, gate metal or fixed charge, and the layer was put at the interface by hand. The potentials have no explicit long-range electrostatics. PET-MAD's energies favour large dipoles more than r²SCAN's do, so it probably exaggerates differences between layers. The slab's free faces can set its gap. The melt's height is fixed by an assumed volume for each oxide, which the added thickness mostly repeats.", "note": "This is one small glass. Its step scatters from glass to glass by 0.6 to 1.2 V, depending on the layer, so only the mean of many is a prediction. A state's shares are as our DFT code divides it among the atoms, and another division would give other shares.", "caution": "Some of these results are doubtful; see the notes after them.", "zero_of_the_shifts": "The blank only adds HfO₂ to HfO₂, which should shift nothing, yet its vacuum step lies 0.26 ± 0.05 V from that of the stack with no layer, for an unknown cause. So the zero of these shifts is unsure by about that much, and those from the blank were mostly more negative than the measured ones. This layer's mean shift is negative from the blank and positive from the stack with no layer, so the calculation doesn't show which way it moves a threshold.", "threshold_shift_of_all_cells_V": {"mean": -0.188, "standard_error": 0.068, "cells": 127, "mean_from_the_stack_with_no_layer": 0.074}, "r2SCAN": {"vacuum_step_hafnia_less_silica_eV": -1.532, "slab_gap_eV": 3.685, "highest_filled_state_shares": {"O": 0.95, "Si": 0.0, "Hf": 0.05, "Dy": 0.0, "Ge": 0.0}, "lowest_empty_state_shares": {"O": 0.56, "Si": 0.01, "Hf": 0.28, "Dy": 0.06, "Ge": 0.09}, "threshold_shift_V": -0.329, "largest_force_left_eV_per_angstrom": 0.284, "dopants": {"Dy": {"effective_coordination_number": 4.85, "oxygen_bond_angstrom": 2.251, "share_of_its_oxygens_on_Si": 0.33, "share_of_its_oxygens_on_Hf": 0.56}, "Ge": {"effective_coordination_number": 4.14, "oxygen_bond_angstrom": 1.769, "share_of_its_oxygens_on_Si": 0.19, "share_of_its_oxygens_on_Hf": 0.69}}, "Si_O_Si_bridges": 43, "oxygens_on_one_Si": 10, "O_O_bonds": 0}, "structure_from_the_learned_potentials": {"cell_angstrom": [10.5, 10.5, 29.0], "elements": "O O O O Si O Si O O O O O Si O O Si Si Si O Si Si O O O Si O Si O O Si O O O Si O O O O O Si Si O O Si O O O O O Si Si O O O O O O Si Si O Si O O O Si Si O O Si O O Si O Hf Hf O O O O O O O O O O O O Hf O O Hf Hf O O O Hf Hf O O Hf O Hf Hf O Hf Hf Hf Hf O O Hf O Hf O O O O O O O O O O Hf O O O O Hf Hf Hf Hf O O O O Hf O Hf O O Hf O O Dy O Dy O Ge O O Ge O O O Dy O Dy O O Ge O O Ge O O", "tags": "0100111100100001010001101111000100100000111011001000101111110001101011012121122222111221122212221112111211211122221211112111212221121222222121111111111111111111111111", "positions_angstrom": [[7.958, 3.794, 7.548], [6.202, 8.708, 9.969], [5.118, 6.359, 5.248], [9.864, 5.05, 5.998], [3.06, 9.294, 9.538], [0.901, 3.375, 9.927], [10.468, 7.918, 14.911], [5.91, 1.54, 11.581], [9.252, 0.925, 7.7], [0.346, 1.408, 5.567], [1.962, 5.652, 11.024], [6.62, 9.999, 7.562], [1.799, 3.466, 8.511], [5.679, 4.941, 7.337], [5.818, 0.955, 5.389], [9.853, 8.386, 11.948], [1.825, 1.175, 6.244], [7.184, 7.916, 10.957], [1.164, 7.209, 6.455], [4.845, 2.131, 5.94], [5.746, 4.946, 5.704], [6.508, 3.247, 9.58], [2.447, 3.396, 12.295], [1.703, 10.051, 6.25], [2.016, 1.973, 13.051], [6.449, 7.285, 12.229], [5.668, 5.92, 12.629], [9.368, 4.558, 13.21], [5.318, 7.782, 7.578], [0.31, 5.913, 7.029], [3.46, 8.271, 5.903], [1.276, 2.111, 14.512], [8.858, 8.914, 8.729], [5.643, 9.071, 8.511], [3.39, 7.936, 10.356], [2.117, 8.838, 8.329], [7.311, 4.863, 5.24], [4.976, 3.59, 5.188], [1.847, 2.175, 7.532], [2.095, 8.552, 6.73], [9.28, 7.442, 9.305], [0.47, 9.535, 12.127], [7.672, 0.76, 9.739], [9.296, 1.217, 6.07], [9.014, 0.64, 17.187], [3.145, 3.791, 9.453], [4.357, 10.012, 8.829], [9.771, 6.56, 8.055], [7.937, 6.818, 9.999], [6.4, 3.652, 8.021], [5.002, 7.804, 5.978], [8.697, 2.614, 5.494], [10.308, 7.565, 10.593], [8.28, 0.032, 5.521], [10.25, 0.264, 9.92], [0.902, 1.476, 12.002], [4.358, 5.871, 11.701], [8.93, 0.051, 9.01], [7.037, 2.03, 10.553], [2.626, 7.584, 12.806], [6.719, 10.214, 5.925], [3.318, 1.574, 5.666], [5.481, 2.404, 7.45], [3.257, 0.97, 13.312], [0.844, 0.195, 11.055], [8.514, 4.124, 6.052], [2.321, 10.391, 10.463], [6.064, 8.851, 5.3], [2.153, 4.054, 10.794], [8.342, 8.893, 11.591], [1.253, 4.799, 7.762], [3.04, 6.798, 11.482], [6.24, 2.448, 21.988], [5.55, 9.355, 19.465], [7.704, 2.446, 23.381], [9.426, 2.865, 15.997], [5.407, 4.243, 20.173], [0.987, 5.949, 21.991], [0.987, 9.453, 21.988], [0.99, 2.452, 21.998], [8.962, 9.462, 21.79], [3.751, 7.702, 23.747], [1.326, 9.527, 17.996], [5.155, 2.58, 15.822], [7.284, 6.159, 19.059], [6.557, 4.194, 23.81], [3.714, 9.463, 21.792], [7.526, 2.394, 16.107], [3.928, 9.773, 16.234], [3.749, 4.2, 23.758], [5.127, 7.697, 22.282], [7.709, 5.945, 23.38], [2.341, 4.38, 15.67], [1.312, 7.701, 23.8], [8.965, 2.449, 21.799], [5.121, 0.699, 22.28], [3.692, 3.247, 16.863], [6.515, 8.19, 16.129], [5.269, 7.577, 20.268], [10.371, 0.702, 22.283], [3.646, 9.579, 18.997], [5.467, 6.385, 16.097], [1.83, 9.296, 19.985], [6.562, 7.696, 23.806], [0.945, 6.033, 19.386], [3.005, 8.426, 17.424], [7.709, 9.45, 23.377], [2.457, 2.467, 19.681], [5.152, 0.674, 20.262], [1.482, 0.778, 20.167], [2.459, 5.949, 23.377], [6.236, 9.448, 21.992], [2.458, 2.45, 23.385], [8.997, 4.2, 23.754], [10.327, 4.384, 20.116], [1.305, 0.698, 23.809], [1.729, 6.61, 17.475], [4.239, 2.422, 18.681], [4.449, 5.017, 17.41], [3.387, 7.268, 15.585], [8.996, 0.698, 23.755], [7.267, 5.707, 16.425], [2.51, 4.557, 19.521], [4.309, 5.96, 19.426], [6.554, 0.699, 23.806], [2.681, 7.277, 19.597], [3.747, 0.702, 23.754], [1.308, 4.202, 23.812], [10.374, 7.701, 22.278], [6.064, 2.374, 19.631], [8.145, 7.189, 17.431], [10.373, 4.198, 22.286], [6.558, 4.648, 12.224], [8.964, 5.951, 21.794], [9.001, 7.702, 23.747], [3.716, 5.946, 21.794], [2.458, 9.453, 23.375], [3.714, 2.454, 21.8], [5.121, 4.195, 22.285], [1.924, 2.238, 17.687], [6.238, 5.944, 21.995], [8.467, 4.709, 19.234], [4.755, 7.429, 17.893], [6.138, 10.442, 17.688], [0.622, 0.722, 16.585], [1.058, 9.144, 15.143], [0.152, 4.014, 14.736], [8.28, 2.63, 11.453], [7.908, 10.478, 18.312], [7.727, 8.786, 18.75], [7.626, 0.966, 19.691], [5.771, 9.796, 15.856], [9.428, 7.982, 16.125], [7.373, 3.21, 18.206], [0.672, 6.371, 14.957], [3.091, 9.248, 13.994], [5.31, 5.923, 14.2], [5.499, 1.394, 13.612], [5.246, 9.736, 14.114], [9.791, 7.78, 13.446], [7.948, 3.744, 12.741], [9.676, 5.865, 18.135], [6.931, 0.608, 15.381], [2.137, 6.082, 15.869], [7.266, 2.893, 14.167], [0.302, 7.806, 20.152]]}, "structure_after_r2SCAN": {"cell_angstrom": [10.5, 10.5, 29.0], "elements": "O O O O Si O Si O O O O O Si O O Si Si Si O Si Si O O O Si O Si O O Si O O O Si O O O O O Si Si O O Si O O O O O Si Si O O O O O O Si Si O Si O O O Si Si O O Si O O Si O Hf Hf O O O O O O O O O O O O Hf O O Hf Hf O O O Hf Hf O O Hf O Hf Hf O Hf Hf Hf Hf O O Hf O Hf O O O O O O O O O O Hf O O O O Hf Hf Hf Hf O O O O Hf O Hf O O Hf O O Dy O Dy O Ge O O Ge O O O Dy O Dy O O Ge O O Ge O O", "tags": "0100111100100001010001101111000100100000111011001000101111110001101011012121122222111221122212221112111211211122221211112111212221121222222121111111111111111111111111", "positions_angstrom": [[7.958, 3.794, 7.548], [6.216, 8.753, 9.969], [5.118, 6.359, 5.248], [9.864, 5.05, 5.998], [3.095, 9.238, 9.525], [0.892, 3.389, 9.917], [10.65, 8.02, 14.79], [6.022, 1.591, 11.532], [9.252, 0.925, 7.7], [0.346, 1.408, 5.567], [2.007, 5.66, 10.948], [6.62, 9.999, 7.562], [1.799, 3.466, 8.511], [5.679, 4.941, 7.337], [5.818, 0.955, 5.389], [9.859, 8.384, 11.918], [1.825, 1.175, 6.244], [7.178, 7.938, 10.952], [1.164, 7.209, 6.455], [4.845, 2.131, 5.94], [5.746, 4.946, 5.704], [6.539, 3.27, 9.572], [2.433, 3.443, 12.277], [1.703, 10.051, 6.25], [1.971, 2.058, 13.059], [6.389, 7.324, 12.201], [5.767, 5.862, 12.524], [9.604, 4.534, 13.159], [5.318, 7.782, 7.578], [0.31, 5.913, 7.029], [3.46, 8.271, 5.903], [1.136, 2.217, 14.476], [8.858, 8.914, 8.729], [5.643, 9.071, 8.511], [3.503, 7.848, 10.244], [2.117, 8.838, 8.329], [7.311, 4.863, 5.24], [4.976, 3.59, 5.188], [1.847, 2.175, 7.532], [2.095, 8.552, 6.73], [9.271, 7.438, 9.296], [0.452, 9.546, 12.117], [7.734, 0.755, 9.734], [9.296, 1.217, 6.07], [9.137, 0.849, 16.924], [3.151, 3.76, 9.441], [4.357, 10.012, 8.829], [9.771, 6.56, 8.055], [7.925, 6.833, 9.998], [6.4, 3.652, 8.021], [5.002, 7.804, 5.978], [8.697, 2.614, 5.494], [10.31, 7.56, 10.572], [8.28, 0.032, 5.521], [10.34, 0.235, 9.865], [0.963, 1.463, 11.96], [4.44, 5.75, 11.613], [8.98, 0.042, 9.004], [7.138, 2.062, 10.501], [2.77, 7.56, 12.695], [6.719, 10.214, 5.925], [3.318, 1.574, 5.666], [5.481, 2.404, 7.45], [3.25, 1.112, 13.393], [0.888, 0.167, 11.043], [8.514, 4.124, 6.052], [2.381, 10.268, 10.545], [6.064, 8.851, 5.3], [2.153, 4.057, 10.767], [8.346, 8.89, 11.592], [1.253, 4.799, 7.762], [3.151, 6.731, 11.393], [6.28, 2.584, 21.712], [5.736, 9.49, 19.253], [7.744, 2.581, 23.105], [9.283, 3.484, 16.343], [5.394, 4.392, 19.916], [1.026, 6.084, 21.716], [1.027, 9.588, 21.712], [1.029, 2.587, 21.722], [9.002, 9.597, 21.514], [3.791, 7.838, 23.471], [1.514, 9.586, 17.752], [5.305, 2.633, 15.627], [7.846, 6.018, 18.753], [6.597, 4.329, 23.534], [3.754, 9.598, 21.516], [7.518, 2.429, 15.94], [4.125, 9.862, 16.0], [3.789, 4.336, 23.482], [5.167, 7.832, 22.006], [7.749, 6.081, 23.104], [2.505, 4.456, 15.412], [1.352, 7.837, 23.524], [9.005, 2.585, 21.523], [5.161, 0.834, 22.004], [3.812, 3.32, 16.648], [6.703, 8.24, 15.906], [5.389, 7.69, 19.994], [10.411, 0.837, 22.007], [3.828, 9.655, 18.765], [5.686, 6.411, 15.916], [1.972, 9.396, 19.754], [6.602, 7.832, 23.53], [1.032, 6.169, 19.058], [3.221, 8.504, 17.202], [7.749, 9.586, 23.101], [2.451, 2.614, 19.423], [5.238, 0.809, 20.0], [1.531, 0.89, 19.874], [2.499, 6.084, 23.101], [6.276, 9.583, 21.716], [2.498, 2.585, 23.11], [9.036, 4.336, 23.478], [10.379, 4.443, 19.64], [1.345, 0.834, 23.533], [2.113, 6.655, 17.229], [4.261, 2.537, 18.477], [4.615, 5.061, 17.165], [3.652, 7.392, 15.301], [9.036, 0.833, 23.479], [7.515, 5.809, 16.228], [2.569, 4.693, 19.258], [4.357, 6.073, 19.184], [6.594, 0.834, 23.53], [2.779, 7.426, 19.363], [3.787, 0.837, 23.478], [1.348, 4.338, 23.536], [10.414, 7.837, 22.002], [6.109, 2.536, 19.423], [8.374, 7.32, 17.266], [10.413, 4.334, 22.01], [6.832, 4.761, 12.07], [9.004, 6.087, 21.518], [9.041, 7.838, 23.472], [3.756, 6.082, 21.518], [2.498, 9.589, 23.1], [3.754, 2.589, 21.524], [5.161, 4.33, 22.009], [1.988, 2.346, 17.412], [6.278, 6.08, 21.719], [8.89, 4.512, 18.22], [4.935, 7.468, 17.649], [6.298, 10.54, 17.437], [0.802, 0.656, 16.39], [1.271, 9.222, 14.956], [0.171, 4.217, 14.889], [8.425, 2.665, 11.332], [8.041, 10.625, 18.065], [7.908, 8.923, 18.53], [7.726, 1.087, 19.454], [5.939, 9.818, 15.593], [9.644, 8.236, 16.004], [7.189, 3.181, 17.858], [0.881, 6.5, 14.827], [3.246, 9.304, 13.777], [5.43, 5.716, 14.094], [5.536, 1.476, 13.516], [5.375, 9.788, 13.851], [9.844, 7.771, 13.406], [8.168, 3.795, 12.614], [10.099, 5.994, 17.519], [7.053, 0.643, 15.122], [2.428, 6.179, 15.577], [7.472, 2.947, 14.024], [0.393, 7.94, 19.852]]}, "notes_on_the_results": {"known_limit": "Where our DFT code holds a lanthanide's 4f shell in the core, it uses pslibrary's PAW files with an added f projector. That projector was set by agreement with VASP, so a repeat in VASP isn't wholly independent. "}, "run_times": ["melt and quench of 2 cells with the learned potential PET-MAD, 64 runs (166 atoms): 1,964 to 5,375 s each on 4 vCPUs (AMD EPYC, Intel Xeon).", "r²SCAN relaxation in our DFT code, 128 runs (166 atoms): 105 to 1,311 s each on 16 vCPUs (AMD EPYC, Intel Xeon).", "HSE06 single point in our DFT code, 4 runs (166 atoms): 472 to 553 s each on 16 vCPUs (AMD EPYC)."]}